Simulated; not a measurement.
{"formula": "NH4CH2O2N", "space_group": "Ibam", "property": "band gap", "method": {"name": "HSE06, without phonons or spin–orbit coupling, but for the values that name the coupling", "program": "dft", "known_error": "In our tests on crystals of molecules or rare-gas atoms, HSE06's gap was 2 to 4.6 eV narrower than our G₀W₀'s and 3.8 narrower than one measured band gap, though 0.3 above one edge of absorption."}, "notes": ["Coordinates of k are in the reciprocal axes of the conventional cell."], "structure": {"cell": {"a": 9.282, "b": 9.738, "c": 7.429}, "sites": [["C", "8j", 0.0289, 0.2225, 0], ["H", "8j", 0.1034, 0.9473, 0], ["H", "8j", 0.1914, 0.7863, 0], ["H", "16k", 0.1222, 0.4439, 0.1611], ["H", "16k", 0.2499, 0.0661, 0.177], ["O", "8j", 0.0272, 0.3531, 0], ["O", "8j", 0.1447, 0.151, 0], ["N", "8f", 0.314, 0, 0.25], ["N", "8j", 0.0995, 0.8433, 0]], "relaxed_in": "r²SCAN+rVV10", "starting_structure": "a calculated one from the Materials Project"}, "values": {"band_gap_eV": 6.94, "gap_type": "indirect", "valence_top_at": "zone-boundary point k = (0.5, 0.5, 0)", "conduction_bottom_at": "Γ", "least_direct_gap_eV": 7.02, "least_direct_gap_at": "Γ", "band_gap_with_spin_orbit_eV": 6.94}, "ground_state": {"method": "r²SCAN+rVV10", "program": "dft", "energy_above_hull_meV_per_atom": 0, "band_gap_eV": 5.53, "magnetic_order": "none"}, "notes_on_the_results": {"notes": ["Spin–orbit coupling doesn't change the gap in r²SCAN on this structure, and so is taken not to change HSE06's."]}, "run_times": {"this_property": ["HSE06 single point with band energies (44 atoms, 3×3×3 k-mesh, bands at 7 k-points): 19 s on 16 vCPUs (AMD EPYC).", "r²SCAN single point (44 atoms, 3×3×3 k-mesh): 8 s on 4 vCPUs (AMD EPYC).", "r²SCAN single point (44 atoms, 5×5×5 k-mesh): 8 s on 16 vCPUs (AMD EPYC).", "r²SCAN single point with band energies, 2 runs (44 atoms, 3×3×3 k-mesh): 9 s (bands at 31 k-points) and 10 s (bands at 53 k-points) on 16 vCPUs (AMD EPYC).", "r²SCAN+SOC single point with band energies (44 atoms, 3×3×3 k-mesh, with a search for the band edges over many further k-points): 11 s on 16 vCPUs (AMD EPYC).", "Together these used 16 vCPU-minutes.", "Of these, the runs added for a study of the band edges with spin–orbit coupling (methods run: r²SCAN, r²SCAN+SOC) used 11 vCPU-minutes.", "A calculation may also rest on runs that weren't added for it."]}}